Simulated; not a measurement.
{"formula": "BaRhCuZn", "space_group": "R3m", "property": "phonon-limited electrical resistivity", "method": {"name": "Harmonic phonons and their coupling to the electrons by linear response in r²SCAN, without spin–orbit coupling, and then the Boltzmann equation, whose result our own script scales to the converged plasma energy", "program": "dft", "known_error": "In our tests it gave 0.35 to 1.6 times the measured resistivities of 37 compounds, and typically 0.85 times."}, "notes": ["The mesh of phonons stands for a supercell 11 Å wide. The electrons' smearing of 0.4 eV, with which the phonons were calculated, can hide a weak charge-density wave. For the sums over the Fermi surface, the phonons and their coupling were interpolated onto a much denser mesh.", "The resistivity that is given without an axis is the inverse of the conductivity's mean over directions, the mean free path is a mean too, and the plasma energy a root mean square.", "The wire is a square one along the best of three directions at right angles, whose walls scatter every electron diffusely. Wires in other directions may differ: in our two tests on cubic metals, they gave up to 7% more in NiAl, and about twice as much in ReO₃.", "In our tests on 20 superconductors, λ in r²SCAN was typically 1.5 times the value inferred from experiment."], "caution": "Some of these results are doubtful; see the notes after them.", "structure": {"cell": {"a": 4.357, "c": 16.468}, "sites": [["Ba", "3a", 0, 0, 0], ["Rh", "3a", 0, 0, 0.1861], ["Cu", "3a", 0, 0, 0.8163], ["Zn", "3a", 0, 0, 0.5056]], "relaxed_in": "r²SCAN", "starting_structure": "a calculated one from the Alexandria database"}, "values": {"resistivity_300K_microohm_cm": 21, "resistivity_by_axis_300K_microohm_cm": {"a": 16, "c": 62}, "resistivity_rise_300K_percent_per_K": 0.34, "resistivity_77K_microohm_cm": 4.4, "resistivity_of_8nm_wire_along_best_of_three_axes_300K_microohm_cm": 27, "current_weighted_mean_free_path_300K_nm": 7.4, "drude_lifetime_300K_fs": 12, "electronic_thermal_conductivity_by_wiedemann_franz_300K_W_per_m_K": 35, "plasma_energy_eV": 4.4, "plasma_energy_by_axis_eV": {"a": 5.0, "c": 2.8}, "root_mean_square_fermi_speed_1e6_m_per_s": 0.58, "states_of_both_spins_at_fermi_level_per_eV_per_atom": 0.51, "electron_phonon_coupling_lambda": 0.37, "transport_electron_phonon_coupling": 0.36, "phonon_energy_below_which_half_of_the_transport_coupling_lies_meV": 9.4, "phonon_energy_below_which_half_of_the_resistivity_at_77K_lies_meV": 8.8}, "ground_state": {"method": "r²SCAN", "program": "dft", "energy_above_hull_meV_per_atom": 13, "magnetic_order": "none"}, "notes_on_the_results": {"notes": ["The density of states is averaged over much less than 0.1 eV, and a mean over that range differs from it.", "In μΩ cm, the resistivity is 1207 times the transport coupling, λ_tr, over the square of the plasma energy in eV, times 0.98 for how fully 300 K excites the phonons, and times 0.96 for the rest: the current favours the states that scatter least, and the bands change within kT of the Fermi level. The rise with temperature and the value at 77 K are by Ziman's formula, which at 77 K lay 10 to 80% above the full Boltzmann equation in our tests.", "The mean free path isn't scaled to the converged plasma energy, and its convergence with the mesh for the Fermi surface wasn't checked. With an eighth of the points on the mesh for the Fermi surface, the resistivity comes out 2% lower, and changes by up to 2% along single directions, and the wire's differs by 2%. The full mesh's density of states is within 3% of the converged one. The phonons' own mesh wasn't refined. At q = (0, 0, 1.5) and q = (0.5, 0, 0.5) in the reciprocal axes of the cell that is given, where a distortion would double the primitive cell, the phonons are merely interpolated, so an instability there could be missed."]}, "run_times": {"this_property": ["r²SCAN single point (4 atoms, 108 k-points): 12 s on 4 vCPUs (Intel Xeon).", "r²SCAN relaxation (4 atoms, 500 k-points, 4 steps): 21 s on 4 vCPUs (Intel Xeon).", "r²SCAN relaxation (4 atoms, 2,560 k-points, 4 steps): 19 s on 16 vCPUs (Intel Xeon).", "r²SCAN DFPT electron–phonon coupling with its ground state, Boltzmann resistivity and Eliashberg equations (4 atoms, 432 k-points, 16-point q-mesh, 8,192-point fine k- and q-mesh): 17 min on 16 vCPUs (Intel Xeon).", "Together these used 4.7 vCPU-hours."]}}